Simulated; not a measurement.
{"formula": "YNbO4", "space_group": "C2/c", "property": "point defect", "of": {"defect": "Mg on Y's site"}, "method": {"name": "HSE06 supercell at one k-point, with the atoms held where r²SCAN left them after a search in PBEsol, and corrected for its size", "program": "VASP 6.6.1, with our DFT code for the band gap and the permittivities, and pydefect 0.10.1 for the correction", "known_error": "Only two deep acceptors' levels were checked, which were 0.06 and 0.13 eV deeper than measured."}, "notes": ["Charges from +3 to −1 were calculated, in a supercell of 60 atoms whose images lie 9.8 Å apart. There, at one mean-value k-point, away from Γ, VASP relaxed 14 defect structures with PBEsol, and then, with r²SCAN, the best at each charge that the defect held. A relaxation stops, often at its first step in the second functional, once it is predicted to gain under 4 meV more in the first or 8 meV in the second, and that gain is counted. One that runs out of steps may have up to 50 meV left. The size correction (after Kumagai and Oba) uses a static permittivity of 13 to 30 by axis.", "This Mg has no valence electron left to give once the defect's charge is −1, so at +3 the further holes are on the host's atoms, some of which may have formed a new bond. Only the nearest neighbours are listed, so longer bonds may be left out.", "The remaining notes are on the crystal's structure and ground state.", "In a wide-gap oxide of Ti, V, Nb, Ta, Mo or W, the gap in r²SCAN is typically 0 to 15% below the measured edge of absorption, by our tests."], "caution": "Some of these results are doubtful; see the notes after them.", "values": {"host_band_gap_eV": 5.24, "stable_charges": null, "transition_levels": [{"charges": "+3/+2", "above_valence_band_eV": 0.41, "below_conduction_band_eV": 4.83}, {"charges": "+2/-1", "above_valence_band_eV": null, "below_conduction_band_eV": null}]}, "structure": {"cell": {"a": 7.084, "b": 10.985, "c": 5.093, "beta": 131.81}, "sites": [["Y", "4e", 0, 0.1285, 0.25], ["Nb", "4e", 0, 0.6081, 0.25], ["O", "8f", 0.1604, 0.2896, 0.6617], ["O", "8f", 0.2469, 0.4675, 0.2017]], "relaxed_in": "r²SCAN", "starting_structure": "a measured one from the Crystallography Open Database"}, "ground_state": {"method": "r²SCAN", "program": "our DFT code", "energy_above_hull_meV_per_atom": 0, "magnetic_order": "none"}, "notes_on_the_results": {"notes": ["VASP then ran HSE06 on five of the defect's structures and on the perfect cell, with the atoms held. Those are the states that were stable in r²SCAN or might become so, and the hybrid hasn't tested any other charge. The valence-band top is the perfect cell's highest level, moved by r²SCAN's step from its k-point to the true top, and the gap of 5.2 eV is HSE06's by our DFT code.", "The study in r²SCAN has these doubts. The closed shell at a charge of +1 came out unstable beside a stable open one, from whose structure it wasn't started. So a lower form or spin of it may have been missed, and its energy and levels aren't settled. The hybrid ran only on its structures, so a level beside a charge of +1 isn't settled here either.", "As the Fermi level rises through the gap, the defect's charge seems to go from +3 to +2, then −1. (+3/+2) lies 0.41 eV above the valence-band top and 4.83 eV below the conduction-band bottom. (+2/−1) isn't settled, and came out 1.02 eV above the valence-band top and 4.22 eV below the conduction-band bottom. It takes more than one electron at once (negative U), and there the charge +1 lies 0.48 eV higher and 0 lies 0.41 eV higher.", "Counting from the valence-band top, the study from r²SCAN's energies, in the same gap, has (+3/+2) at 0.32 eV; (+2/−1) at 0.92 eV. Not all of that study's levels are settled.", "At a charge of −1, it has 8 O at 2.17 to 2.53 Å, where Y had 8 O at 2.31 to 2.41 Å. At a charge of +2, with one unpaired electron and 90% of the atoms' spin on two O, it has 6 O at 2.00 to 2.26 Å, where Y had 8 O at 2.31 to 2.41 Å, and lies 0.6 Å off the site, and one O atom has moved 1.6 Å off its site. At a charge of +3, it has 7 O at 2.04 to 2.34 Å, where Y had 8 O at 2.31 to 2.41 Å, and lies 0.5 Å off the site, and 2 O atoms have moved 1.3 to 1.4 Å off their sites.", "At a charge of +2, HSE06 leaves a force of 2.0 eV/Å, net of any in the perfect cell, on an atom, so that state might gain up to some tenths of an eV by relaxing.", "In the study in r²SCAN, the last hole at a charge of +3 is bound hardly more deeply, if at all, than one that traps itself in the perfect crystal, which gains 0.35 eV with its self-interaction avoided. So it may belong or pass to the host, and that charge may not be stable. In such a compound of Nb, HSE06's gap may be too wide as well as too narrow, and the levels' depths err with it."]}, "run_times": {"this_property": ["Our DFT code, r²SCAN single point (12 atoms, 75 k-points): 4 s on 4 vCPUs (Intel Xeon).", "Our DFT code, HSE06 single point with band energies (12 atoms, 45 k-points, bands at 6 k-points): 35 s on 16 vCPUs (Intel Xeon).", "Our DFT code, r²SCAN single point with band energies (12 atoms, 128 k-points, bands at 4 k-points): 9 s on 4 vCPUs (Intel Xeon).", "Our DFT code, r²SCAN DFPT Γ-point phonons, permittivity and Born charges with their ground state (12 atoms, 75 k-points): 2.4 min on 16 vCPUs (Intel Xeon).", "pydefect, finite-size charge corrections, 28 runs: 2 to 3 s each on 4 vCPUs, summing to 63 s.", "Its runs, timed or not, include those on the perfect crystal, and the semilocal search for the defect's structures."]}}